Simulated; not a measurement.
{"formula": "ScTaAl2", "space_group": "P4/mmm", "property": "magnetic moments under pressure", "method": {"name": "r²SCAN, from cells of slightly less and more volume with the shape and atoms relaxed, at 0 K", "program": "dft", "known_error": "In our tests of r²SCAN on three strongly magnetic metals, the net moment's fall with pressure was within 12% of the measured one in two of them, but three times too small in YFe₂, and in 29 crystals whose d ln m/d ln V was 1 or more, another meta-GGA found no magnetic order in half, and typically differed by a factor of two in the rest."}, "notes": ["The values leave out spin–orbit coupling.", "The remaining notes are on the crystal's structure and ground state.", "r²SCAN can give a metal moments that are too large, or that the real one lacks, and can choose the wrong order."], "caution": "The crystal's structure or ground state is in some doubt; see the notes after the results.", "values": {"log_moment_slope_with_log_volume": 1.18, "hydrostatic_bulk_modulus_GPa": 116}, "structure": {"cell": {"a": 2.889, "c": 8.499}, "sites": [["Sc", "1a", 0, 0, 0], ["Ta", "1b", 0, 0, 0.5], ["Al", "2h", 0.5, 0.5, 0.2618]], "relaxed_in": "r²SCAN", "starting_structure": "a calculated one from the Alexandria database"}, "ground_state": {"method": "r²SCAN", "program": "dft", "energy_above_hull_meV_per_atom": 73, "magnetic_order": "antiferromagnetic", "kind_of_order_is_decided_in_this_method": false}, "notes_on_the_results": {"notes": ["With 2% less and more volume (steps of 0.02 in ln V), and the shape and atoms relaxed, in the same magnetic order, the pressure changes by +2.42 and −2.24 GPa, which is a bulk modulus of 116 GPa. Each 1% of volume changes a by 0.32% and c by 0.36%.", "The integral of the spin density's size, which is 0.14 μB per atom, changes by −2.39% when squeezed and by +2.33% when stretched, so d ln m/d ln V is 1.18.", "The remaining notes are on the crystal's structure and ground state.", "The magnetic order is undecided, since the lowest states are too close to rank with confidence."]}, "run_times": {"this_property": ["r²SCAN relaxation in a fixed cell, 5 runs (8 atoms, 576 k-points, spin-polarised): from 6 s (2 steps) to 45 s (3 steps) on 16 vCPUs, summing to 1.7 min."]}}